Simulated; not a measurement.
{"formula": "Pd9Al2Bi", "space_group": "P4/mmm", "property": "plasma frequency and Fermi velocity", "method": {"name": "r²SCAN", "program": "The DFT code and BoltzTraP2 26.3.1", "known_error": "In our tests on 28 metals, its plasma frequencies missed the measured ones by 13% in the median and were mostly too high, most of all in the magnets Fe and FeSn, at 1.7 and 2.6 times the measured."}, "notes": ["BoltzTraP2 interpolated the bands from 1800 irreducible k-points. The sums over the Fermi surface are at 300 K, without spin–orbit coupling. The plasma frequency is Drude's, unscreened. All electrons are taken to have one mean free path λ, which isn't calculated. Correlations that make electrons heavier are left out."], "values": {"plasma_frequency_eV": 3.32, "rms_fermi_velocity_1e5_m_per_s": 3.18, "resistivity_times_mean_free_path_1e-16_ohm_m2": 17.1, "lowest_plasma_frequency_eV": 3.2, "highest_plasma_frequency_eV": 3.38, "resistivity_times_mean_free_path_along_best_axis_1e-16_ohm_m2": 16.2, "resistivity_times_mean_free_path_along_worst_axis_1e-16_ohm_m2": 17.6}, "structure": {"cell": {"a": 3.967, "c": 11.742}, "sites": [["Pd", "1a", 0, 0, 0], ["Pd", "2e", 0, 0.5, 0.5], ["Pd", "2g", 0, 0, 0.3397], ["Pd", "4i", 0, 0.5, 0.1821], ["Al", "2h", 0.5, 0.5, 0.3437], ["Bi", "1c", 0.5, 0.5, 0]], "relaxed_in": "r²SCAN", "starting_structure": "a calculated one from the Alexandria database"}, "ground_state": {"method": "r²SCAN", "program": "dft", "energy_above_hull_meV_per_atom": 26, "magnetic_order": "none"}, "notes_on_the_results": {"notes": ["The plasma frequency is 3.38 eV in the ab plane and 3.20 along c, with a root mean square of 3.32. On their own k-mesh, these sums have 0.64 states per eV and atom at the Fermi level.", "The resistivity times λ is 17.6 × 10⁻¹⁶ Ω m² in the ab plane and 16.2 along c, with a harmonic mean of 17.1."]}, "run_times": {"this_property": ["r²SCAN single point with band energies (12 atoms, 256 k-points, bands at 56 k-points): 23 s on 4 vCPUs (AMD EPYC).", "r²SCAN single point with band energies, 10 runs (12 atoms, 256 k-points): from 12 s (bands at 126 k-points) to 27 s (bands at 320 k-points) on 16 vCPUs (AMD EPYC), summing to 3.4 min.", "BoltzTraP2, band interpolation and Boltzmann transport, 5 runs (12 atoms): from 4 s (11 bands, 56 irreducible k-points) to 26 s (11 bands, 1,800 irreducible k-points) on 4 vCPUs (AMD EPYC), summing to 48 s.", "Together these used 59 vCPU-minutes."]}}